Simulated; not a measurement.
{"formula": "GaN", "space_group": "F-43m", "property": "infrared spectrum", "method": {"name": "r²SCAN, from the harmonic vibrations at Γ and the Born charges", "program": "dft", "known_error": "In our tests of r²SCAN on 200 measured infrared and Raman lines of 41 crystals, half of the frequencies were within 1.6% and nine in ten within 7%, soft ones worst, but no intensity was compared with a measurement."}, "notes": ["By symmetry, the optical modes are T2, seen in both Raman and infrared spectra.", "The lines are at their harmonic, transverse frequencies. Stability away from Γ wasn't calculated. Intensities are areas, averaged over directions and for a mole of the formula as it's written. A relative one has the largest as 100. Only the main shares of the kinetic energy are given.", "The remaining notes are on the crystal's structure and ground state.", "The gap in r²SCAN is typically 20 to 30% too narrow, by our tests."], "structure": {"cell": {"a": 4.498}, "sites": [["Ga", "4a", 0, 0, 0], ["N", "4c", 0.25, 0.25, 0.25]], "relaxed_in": "r²SCAN", "starting_structure": "a calculated one from the Open Quantum Materials Database"}, "values": {"infrared_active_lines": 1, "strongest_line_cm-1": 546, "its_intensity_km_per_mol": 1792, "total_intensity_km_per_mol": 1792, "highest_polar_longitudinal_frequency_cm-1": 734, "lines": [{"frequency_cm-1": 546, "symmetry": "T2", "relative_intensity": 100, "raman_active": true, "kinetic_energy": "N 83%, Ga 17%"}]}, "measured": ["Measured: zone-centre LO phonon 742 cm⁻¹ (zincblende).", "Measured: zone-centre LO phonon 740 cm⁻¹ (zincblende, 298 K, Raman)."], "ground_state": {"method": "r²SCAN", "program": "dft", "energy_above_hull_meV_per_atom": 7, "magnetic_order": "none"}, "notes_on_the_results": {"notes": ["The Born charges, as means over directions and each element's atoms, are 2.67 for Ga and −2.67 for N. A flat surface's strongest phonon polariton, at which the permittivity is −1, lies at 709 cm⁻¹.", "The remaining notes are on the crystal's structure and ground state.", "The crystal lies 7 meV per atom above another structure of this formula, one from the Materials Project in space group P6_3mc."]}, "run_times": {"this_property": ["r²SCAN DFPT Γ-point phonons, permittivity and Born charges with their ground state (2 atoms, 9×9×9 k-mesh, 10×10×10 k-mesh for the field's response in a reduced basis): 38 s on 4 vCPUs (AMD EPYC)."]}}